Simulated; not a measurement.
{"material": "amorphous SiO₂/largely crystalline HfO₂ with an oxide layer of 75% Sc and 25% Bi", "family": "dipole layers between amorphous silica and largely crystalline hafnia", "design": {"dopant": "Bi", "codopant": "Sc", "share": 75}, "added_cations_1e14_per_cm2": {"Bi": 1.81, "Sc": 5.44}, "method": "Learned potentials made this structure. NEP89 quenched the two films, and PET-MAD relaxed them, and then, with every mass set to 25 u, melted the middle of the stack at 5000 K, held it at 3200 K for 4.5 ps, cooled it to 1400 K in 9 ps and then to 100 K, and relaxed it. r²SCAN in our DFT code at 500 eV (PAW, Γ point, dipole correction) then relaxed it for up to 12 steps, towards 0.12 eV/Å. Atoms tagged 0 stayed where the potentials put them, and those tagged 2 moved as one body. The undoped stacks' and crystalline oxides' values were calculated beforehand in our DFT code, with the same PAW files. A threshold shift is the vacuum step of a blank, which is the same stack with a layer of HfO₂, less this stack's.", "check_against_measurements": {"summary": "This method missed its check against measured shifts twice. At first, against the stack with no layer, only three of La, Al, Y, Mg and Sc had the right sign, where four were asked. The blank was brought in after that, and Ti, Ta, Sr and three lanthanides were tried, the last with Y standing in for them in the melt. Differences between layers were then 0.32 V off (root mean square), where 0.25 was allowed and predicting no change gives 0.44. Against the blank, ten of the 11 shifts were too negative, and two of the three measured as positive weren't reproduced. The most negative shift was about twice the largest reported for it, and for the four new elements with negative measured shifts, differences were no better than predicting none. So the check supports a large change's direction, and not its size. Most measured doses are unknown, and two values are inferred from abstracts. The other elements, and the gap, thickness and energy, are unchecked.", "properties": {"threshold shift": {"bar": "missed, with differences between layers 0.32 V off, where 0.25 was allowed and predicting no change gives 0.44, and two of three measured positive shifts not reproduced", "least_change_taken_as_resolved": "0.75 V"}}}, "limits": "There is no silicon channel, gate metal or fixed charge, and the layer was put at the interface by hand. The potentials have no explicit long-range electrostatics. PET-MAD's energies favour large dipoles more than r²SCAN's do, so it probably exaggerates differences between layers. The slab's free faces can set its gap. The melt's height is fixed by an assumed volume for each oxide, which the added thickness mostly repeats.", "zero_of_the_shifts": "The blank only adds HfO₂ to HfO₂, which should shift nothing, yet its vacuum step lies 0.26 ± 0.05 V from that of the stack with no layer, for an unknown cause. So the zero of these shifts is unsure by about that much, and those from the blank were mostly more negative than the measured ones.", "cells": 126, "threshold_shift_V": {"mean": -0.292, "standard_error": 0.066}, "added_thickness_angstrom": {"mean": 2.372, "standard_error": 0.024}, "slab_gap_r2SCAN_plus_HSE06_opening_eV": {"mean": 4.745, "standard_error": 0.048}, "energy_per_cation_from_crystalline_oxide_eV": {"mean": 0.053, "standard_error": 0.03}, "single_cells_shifts_V": [1.81, 0.48, -0.56, 0.02, 0.38, 0.88, -0.5, -1.36, -0.25, -0.31, -0.87, 0.09, -0.83, -0.58, 0.46, -0.78, -0.85, 0.29, 0.78, 0.82, 0.02, -0.63, 0.83, -1.18, 0.54, -0.32, -0.08, -0.79, 0.81, 0.25, -0.61, -0.61, -0.4, -0.68, -0.34, -0.44, 0.05, -0.23, -0.55, -0.02, -0.78, -1.26, -0.95, -0.6, -0.3, 0.79, 1.53, -0.08, 0.12, 0.37, -0.43, -0.08, -0.24, 0.52, -1.89, 0.62, -0.52, 0.13, -0.55, -0.68, -1.06, 0.23, 0.68, -0.55, -0.59, 1.21, -0.3, -0.94, -0.27, 0.29, 1.49, 0.13, -1.3, 0.07, -0.79, -1.04, -1.45, -2.55, -0.66, 0.08, 0.35, -0.26, -1.07, -0.02, -1.45, -0.97, -1.29, -0.01, -2.09, -0.26, 1.15, -1.37, 0.96, -0.78, -0.58, 0.17, -1.54, -1.15, -0.85, -1.39, -1.08, -0.54, 0.88, -0.87, -0.07, -0.07, 0.03, -0.28, -0.16, 0.03, -0.23, 0.1, -0.25, -0.59, -0.08, -0.58, -0.33, 0.27, -0.76, -0.55, -0.15, -1.11, -1.01, 0.17, 0.18, -0.4], "report": "Means over 126 cells, each ± its standard error. Learned potentials melted, quenched and relaxed them, and r²SCAN relaxed their middles further.\nLeft out: 2 because an atom of the melt reached an outer face.\nThreshold shift from the blank: −0.29 ± 0.07 V. Single cells scatter by 0.74 V, with quartiles of −0.78, −0.30 and +0.13 V.\nThat is a dipole of −0.11 ± 0.02 D for each added cation, counted positive where the hafnia's side is positive.\nFrom the stack with no layer, the shift would be −0.02 ± 0.08 V. The check against measurements didn't settle which zero is better.\nFormal ionic charges on the same atoms, with no electronic screening, would give −1.98 ± 0.34 V from the blank.\nIn 4 of the cells, HSE06 at fixed atoms moves the shift by +0.04 ± 0.03 V. That isn't included.\nNo measured shift was compared for Bi.\nMeasured with Sc alone, in other stacks: −0.05 V for a whole film of its oxide, with fixed charge taken out (Adachi et al., ECS Transactions 11(4), 157, 2007).\nBi: effective coordination number 3.6, with Bi–O bonds of 2.19 Å. Of its oxygens, 40% also bind Si and 50% Hf. Its depths have a standard deviation of 1.9 Å.\nSc: effective coordination number 4.8, with Sc–O bonds of 2.07 Å. Of its oxygens, 41% also bind Si and 60% Hf. Its depths have a standard deviation of 2.0 Å.\nAgainst the stack with no layer, Si–O–Si bridges change by −2.6 ± 0.2 a cell, and oxygens on just one Si by +5.3 ± 0.4. Against the blank, whose HfO₂ itself opens about two bridges, they change by −0.6 ± 0.2 and +1.2 ± 0.4.\nThickness added to the stack with no layer: +2.37 ± 0.02 Å. The melt was held 2.41 Å taller, by an assumed 33.2 Å³ for each added cation with its oxygen, so this thickness mostly repeats an input.\nGap of the whole slab: 4.74 ± 0.05 eV, against 5.09 in the blank. It is r²SCAN's mean of 3.71 eV, plus the 1.03 eV that HSE06 adds in 4 of the cells.\nIn r²SCAN the highest filled state lies 92% on O, with 29% in the two unmelted outer layers. In r²SCAN the lowest empty state lies 39% on O, 29% on Bi, 17% on Hf, 13% on Sc, with 18% in the two unmelted outer layers. A state's shares are as our DFT code divides it among the atoms, and another division would give other shares.\nEnergy to take in a cation from Bi₂O₃ (space group 14, relaxed in r²SCAN in VASP) and Sc₂O₃ (space group 206, relaxed in r²SCAN in VASP): +0.05 ± 0.03 eV. It includes what the fast quench leaves in the glass.\nr²SCAN's root mean square force on the melted atoms was 0.17 eV/Å before it relaxed them. The largest force left in a cell has a median of 0.10 eV/Å, and is at most 1.76.", "run_times": ["melt and quench of 2 cells with the learned potential PET-MAD, 64 runs (164 atoms): 3,296 to 5,388 s each on 4 vCPUs (AMD EPYC).", "r²SCAN relaxation in our DFT code, 126 runs (164 atoms): 92 to 1,962 s each on 16 vCPUs (AMD EPYC, Intel Xeon).", "HSE06 single point in our DFT code, 4 runs (164 atoms): 405 to 858 s each on 16 vCPUs (AMD EPYC, Intel Xeon)."]}